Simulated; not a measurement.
{"formula": "BaSrLa2", "space_group": "P4mm", "property": "orbital make-up of the electronic states", "method": {"name": "r²SCAN, with Löwdin's projections of the states", "program": "our DFT code", "known_error": "In our tests on 61 crystals, our DFT code and VASP agreed within 0.05 eV on a centre and 1 point on a share nine times in ten, but another choice of orbitals often changes a share by 10 to 60% of itself, and typically moves a centre by 0.1 eV, or by 0.3 for an early metal's d and 0.7 for a metal's p."}, "notes": ["Our DFT code projects the states on free atoms' orbitals, made orthogonal by Löwdin's method, and our own script averages over energy, so counts and shares are approximate.", "The remaining notes are on the crystal's structure and ground state.", "r²SCAN can give a metal moments that are too large, or that the real one lacks, and can choose the wrong order."], "caution": "The crystal's structure or ground state is in some doubt; see the notes after the results.", "structure": {"cell": {"a": 3.973, "c": 12.172}, "sites": [["Ba", "1a", 0, 0, 0], ["Sr", "1b", 0.5, 0.5, 0.298], ["La", "1a", 0, 0, 0.5553], ["La", "1b", 0.5, 0.5, 0.7517]], "relaxed_in": "r²SCAN", "starting_structure": "a calculated one from the Alexandria database"}, "values": {"filled_shells": null, "shares_at_the_fermi_level_percent": null}, "ground_state": {"method": "r²SCAN", "program": "our DFT code", "energy_above_hull_meV_per_atom": 81, "magnetic_order": "ferrimagnetic", "kind_of_order_is_decided_in_this_method": false}, "notes_on_the_results": {"notes": ["A run for this analysis departs from the ground state's: a moment differs by 0.41 μB. So one of the two isn't converged, or they are in different states. For that reason its figures, which follow, don't count as the crystal's values. Filled states per atom, of the shells that this analysis covers, with their centre, and in brackets their mean energies around the 10% and the 90% mark: Ba 5p, 6.0 electrons at −14.41 eV (−14.74 to −14.15); La 5d, 2.4 electrons at −0.68 eV (−1.31 to −0.15); La 4f, 0.1 electrons at −0.45 eV (−1.05 to −0.07). Energies are from the Fermi level, and states are counted down to −12 eV, or −17 for Ba 5p and La 5d. A shell may have gaps between its marks, and a little weight in a distant band can pull either one far out. The d shell of La is wide enough to take in part of its neighbours' states, so its count can be too high. The f shell of La is empty in the free atom, so what is counted in it is mixed in from other states, and depends much on the projection.", "A run for this analysis departs from the ground state's: a moment differs by 0.41 μB. So one of the two isn't converged, or they are in different states. For that reason its figures, which follow, don't count as the crystal's values. States at the Fermi level, per eV and per atom of each element: Ba 5d 0.674, Sr 4d 0.568, La 5d 0.963 and La 4f 0.071. So the states there are 18% Ba 5d, 15% Sr 4d, 51% La 5d, 4% La 4f and 12% in other orbitals. The d shells of Ba, Sr and La are wide enough to take in part of their neighbours' states, so their shares can be too high. The f shell of La is empty in the free atom, so its share depends much on the projection. All the states, of both spins, per eV and atom: 0.945 at the Fermi level. Below it they average 1.485 over 0.3 eV and 1.395 over 1.5 eV, and above it 1.188 and 1.949. Within 1.5 eV of the Fermi level, and averaged over about 0.1 eV, that density is highest (3.39) at the upper end of that range. It is lowest (0.63) at the lower end of that range.", "The remaining notes are on the crystal's structure and ground state.", "The magnetic order is undecided, since the lowest states are too close to rank with confidence."]}, "run_times": {"this_property": ["Our DFT code, r²SCAN single point with density of states, 8 runs (4 atoms, 1,734-point k-mesh for the density of states, spin-polarised): from 53 s (243 k-points) to 2.0 min (980 k-points) on 16 vCPUs (AMD EPYC), summing to 12 min.", "Of these, the runs added for the analysis of the shells (methods run: r²SCAN) used 97 vCPU-minutes.", "Of these, the runs added for the analysis of the Fermi level (methods run: r²SCAN) used 89 vCPU-minutes.", "A calculation may also rest on runs that weren't added for it."]}}